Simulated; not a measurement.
{"material": "Er on InGaP₂(001)", "family": "semiconductors under one contact", "design": {"semiconductor": "InGaP2", "face": "(001)", "contact": "Er"}, "name": "Er on InGaP₂(001)", "semiconductor": "InGaP2", "semiconductor_face": "(001)", "contact": "Er", "contact_structure": "hcp", "contact_space_group": "P6_3/mmc", "spin": "none, so any magnetic order is left out", "terminating_element": null, "segregated_element": null, "method": "Periodic cells of alternating semiconductor and contact, each with two interfaces and its own orientation of the contact, which takes the strain. The learned potential PET-MAD chose each cell's endings and arrangement. Our DFT code then relaxed all but the semiconductor's middle in r²SCAN (PAW, 480 eV). A barrier joins r²SCAN's Fermi level to the bulk's HSE06 band edges through the electrostatic potential in that middle, with spin–orbit coupling in the valence edge. It and the interface energy are means of the cell's two interfaces. The interface energy is against the bulk semiconductor and the strained contact, whose strain energy is r²SCAN's, at the chemical potentials given, which are in the middle of any range that is left free, and against the pure element for any added atoms. What any stress in that crystal adds to their difference is taken out. The comparison with measurements doesn't test that strain energy. The interface energy with no reservoir has each cell at the potentials that favour it least, of those that the two crystals allow with the difference between the two mixed elements held as given. A relaxation has settled once its forces are under 0.12 eV/Å and the next step promises under 0.03 eV, or once they are under 0.35 eV/Å and two steps have gained under 0.03 eV.", "check_against_measurements": {"summary": "The calculated electron barriers were compared with 84 published values, for cleanly laid metals and a few silicides on 16 semiconductors, and their difference between two semiconductors under one contact was 0.42 eV off (root mean square), or 0.38 eV without two partly finished cases. Diamond, SiC, GaN and ZnO were then set aside, as their barriers had been 0.6 to 1.2 eV off in separate checks of changing the contact, and on the other eleven it was 0.30 eV off, against 0.58 eV for predicting none, with barriers that were 0.16 eV too low on average, and nearly 0.4 eV on ZnS, ZnTe and CdTe. The difference between two contacts on one III–V crystal was worse than predicting none, and so was that between two nitrides or other such compounds on Si or Ge. On Ge, counting a later comparison, six of the seven contacts that were calculated under 0.35 eV measure 0.49 to 0.60. The ordered alloys, InAs, GaSb, AlSb, AlP, BP, BAs, BeTe, CdSe, the polar faces of CdS, compound contacts on any of these but Si and Ge, hole barriers, interface energies and the effect of changing the face are unchecked.", "properties": {"electron barrier": {"bar": "missed, with an error in a change of 0.42 eV, against a bar of 0.40 and 1.50 for predicting no change, once two partly finished cases are counted", "least_change_taken_as_resolved": "0.45 eV"}}, "failed": {"a barrier's change between two contacts on one III–V crystal": "an error in a change of 0.22 eV, against a bar of 0.40 and 0.17 for predicting no change", "a barrier's change between two nitrides or other such compounds on Si or Ge": "an error in a change of 0.36 eV, against a bar of 0.40 and 0.26 for predicting no change"}}, "notes": ["the 4f electrons of Er are held in the core, as for a trivalent atom", "every interface is clean and at 0 K; the search lets the outer 3 to 4 Å of each crystal mix, which for a reactive metal can take up most or all of the contact, as that may be only 11 Å thick", "the search is short and can miss the lowest arrangement, and the barriers have no image lowering or band bending", "the k-mesh is shifted to leave out the zone's centre, so states at a band's very edge aren't sampled; a negative barrier means that the Fermi level lies in the band, and its size is rough", "VASP supplied the band edges' small steps from the k-mesh to the true extrema, and the spin–orbit shift", "the learned potential was given Y in place of Er", "the two mixed elements' chemical potentials differ as the energies of formation of InP and GaP do, or as nearly as the contact allows", "InGaP₂ is an ordered crystal, which stands for the alloy with equal parts"], "caution": "Some of these results are doubtful; see the notes after them.", "electron_barrier_eV": 0.42, "hole_barrier_eV": 1.32, "hse06_band_gap_eV": 1.73, "interface_energy_J_per_m2": -3.29, "interface_energy_with_no_reservoir_J_per_m2": -3.03, "values_are": "means over the cells", "cells_without_a_result": 0, "barrier_standard_error_eV": 0.28, "barrier_standard_error_is": "from these cells' scatter", "chemical_potentials_against_the_elements_eV": {"In": -0.35, "Ga": -0.64, "P": -0.35, "Er": 0.0}, "cells": [{"contact_face": "(10-10)", "contact_strains_percent": [-0.1, -2.9], "area_angstrom2": 96.1, "formula": "Er46Ga24In23P57", "electron_barrier_eV": 0.14, "hole_barrier_eV": 1.59, "interface_energy_J_per_m2": -3.44, "rough_electron_barriers_at_the_semiconductors_upper_and_lower_faces_from_the_field_in_its_middle_eV": [0.24, 0.05], "depth_of_the_deepest_atom_whose_bonding_differs_from_the_bulks_angstrom": 4.5, "k_mesh": [4, 4, 1], "largest_force_eV_per_angstrom": 0.076, "relaxation_settled": true, "thickest_mixed_layer_angstrom": 7.5, "contact_atoms": 46, "contact_atoms_over_3.6_angstrom_from_the_semiconductors": 6, "structure_from_the_learned_potential": {"lattice_angstrom": [[4.002, 8.004, 0.0], [-8.004, 8.004, 0.0], [1.431, 5.188, 38.511]], "species": ["P", "Er", "Er", "Er", "Er", "P", "P", "P", "Er", "In", "Er", "Er", "Er", "P", "P", "Er", "P", "In", "In", "Er", "In", "In", "Er", "P", "Er", "Er", "P", "P", "P", "P", "P", "Ga", "Ga", "Ga", "Ga", "Ga", "Ga", "P", "P", "P", "P", "P", "P", "In", "In", "In", "In", "In", "In", "P", "P", "P", "P", "P", "P", "Ga", "Ga", "Ga", "Ga", "Ga", "Ga", "P", "P", "P", "P", "P", "P", "In", "In", "In", "In", "In", "In", "P", "P", "P", "P", "P", "P", "Ga", "Ga", "Ga", "Ga", "Ga", "Ga", "P", "P", "P", "P", "P", "P", "In", "In", "In", "In", "In", "In", "P", "P", "P", "P", "P", "Er", "Ga", "Er", "P", "Ga", "Ga", "Ga", "Er", "P", "Ga", "P", "Er", "P", "Er", "Er", "Er", "Er", "Er", "P", "P", "P", "Ga", "P", "Er", "Er", "Er", "Er", "Er", "Er", "Er", "Er", "Er", "P", "Er", "Er", "Er", "Er", "Er", "Er", "Er", "Er", "Er", "Er", "Er", "Er", "Er", "Er", "Er"], "cartesian_positions_angstrom": [[-4.734, 11.21, -16.422], [-6.402, 10.607, -14.424], [2.388, 8.978, -14.574], [-0.663, 7.256, -14.518], [-3.082, 12.102, -14.432], [-2.844, 3.467, -14.288], [-2.057, 9.608, -14.049], [-5.522, 8.048, -13.878], [-3.918, 5.853, -13.573], [2.086, 5.876, -13.832], [-0.874, 4.145, -12.494], [-3.362, 14.995, -12.023], [-0.216, 10.357, -12.206], [-1.782, 12.645, -11.959], [-1.681, 6.961, -11.9], [-3.819, 9.111, -11.853], [2.42, 9.199, -11.814], [-5.09, 12.095, -11.82], [-6.957, 9.945, -11.218], [1.219, 6.945, -10.798], [-2.117, 5.547, -9.79], [-1.962, 2.704, -9.683], [-2.309, 12.156, -9.348], [-4.275, 14.494, -9.219], [-6.012, 8.073, -8.872], [-5.792, 11.984, -8.811], [-3.882, 9.734, -8.905], [-0.208, 10.091, -8.624], [0.091, 2.137, -8.298], [0.032, 5.989, -8.39], [-4.171, 5.953, -8.36], [-3.954, 3.947, -7.078], [-3.782, 8.039, -7.078], [-3.821, 12.04, -6.924], [-0.265, 0.006, -7.153], [-0.085, 4.086, -6.902], [-0.036, 8.085, -7.208], [-1.876, 11.983, -5.654], [-6.026, 8.0, -5.85], [-5.97, 12.009, -5.716], [1.892, 8.017, -5.762], [-2.047, 4.004, -5.692], [-1.915, 8.014, -5.733], [-2.001, 10.005, -4.164], [-6.003, 6.003, -4.164], [-6.003, 10.005, -4.164], [2.001, 6.003, -4.164], [-2.001, 2.001, -4.164], [-2.001, 6.003, -4.164], [0.0, 10.005, -2.616], [-4.002, 6.003, -2.616], [-4.002, 10.005, -2.616], [-4.002, 14.007, -2.616], [0.0, 2.001, -2.616], [0.0, 6.003, -2.616], [-4.002, 4.002, -1.308], [-4.002, 8.004, -1.308], [-4.002, 12.006, -1.308], [0.0, 0.0, -1.308], [0.0, 4.002, -1.308], [0.0, 8.004, -1.308], [-2.001, 12.006, 0.0], [-6.003, 8.004, 0.0], [-6.003, 12.006, 0.0], [2.001, 8.004, 0.0], [-2.001, 4.002, 0.0], [-2.001, 8.004, 0.0], [-2.001, 10.005, 1.549], [-6.003, 6.003, 1.549], [-6.003, 10.005, 1.549], [2.001, 6.003, 1.549], [-2.001, 2.001, 1.549], [-2.001, 6.003, 1.549], [0.0, 10.005, 3.098], [-4.002, 6.003, 3.098], [-4.002, 10.005, 3.098], [-4.002, 14.007, 3.098], [0.0, 2.001, 3.098], [0.0, 6.003, 3.098], [-4.002, 4.002, 4.406], [-4.002, 8.004, 4.406], [-4.002, 12.006, 4.406], [0.0, 0.0, 4.406], [0.0, 4.002, 4.406], [0.0, 8.004, 4.406], [-1.975, 12.091, 5.606], [-6.006, 7.971, 5.75], [-6.021, 11.931, 5.8], [1.988, 8.075, 5.733], [-1.998, 3.848, 5.692], [-2.024, 8.084, 5.81], [-1.95, 5.867, 7.069], [1.9, 6.072, 7.186], [-2.018, 10.287, 7.258], [-2.033, 13.962, 7.281], [-6.234, 9.854, 7.369], [1.972, 9.971, 7.459], [-3.906, 5.772, 8.754], [-4.122, 13.818, 8.849], [-0.143, 6.035, 8.941], [-0.126, 1.932, 9.124], [-0.043, 9.858, 9.07], [-2.233, 8.059, 9.34], [-3.178, 11.561, 9.351], [1.641, 4.099, 9.799], [-4.816, 9.654, 9.619], [3.516, 7.8, 10.35], [0.793, 7.865, 10.318], [-3.682, 3.905, 10.352], [-5.299, 6.936, 10.816], [-1.971, 12.192, 11.339], [-1.95, 2.818, 12.013], [-2.781, 7.762, 11.907], [-1.037, 5.559, 12.398], [2.075, 4.488, 12.439], [-0.732, 9.759, 12.358], [0.769, 1.651, 12.484], [-4.003, 10.368, 12.125], [1.929, 7.347, 12.849], [-3.139, 13.514, 13.789], [-3.089, 4.614, 14.218], [0.19, 6.429, 14.786], [3.797, 8.086, 14.584], [-2.568, 10.538, 14.57], [-5.043, 9.646, 14.665], [-3.631, 7.322, 14.43], [-1.885, 2.29, 14.919], [1.721, 4.025, 15.16], [-0.884, 8.651, 15.934], [-0.862, 12.323, 16.343], [-6.326, 7.966, 16.541], [-1.382, 5.26, 16.737], [-3.709, 10.407, 17.203], [2.137, 7.164, 16.709], [-3.902, 13.152, 16.602], [-6.634, 5.711, 19.085], [-0.563, 2.325, 18.186], [-3.159, 7.486, 18.616], [-5.84, 12.375, 18.852], [0.038, 9.557, 18.812], [-3.453, 4.512, 20.218], [-5.716, 9.149, 20.066], [-0.346, 6.254, 20.213], [-2.685, 10.708, 20.804], [2.753, 7.643, 20.368], [-3.026, 7.527, 22.282], [2.559, 4.486, 22.311], [0.302, 9.375, 22.233], [-2.284, 13.895, 22.56], [-0.505, 2.921, 21.577]]}, "structure_relaxed_in_r2scan": {"lattice_angstrom": [[4.002, 8.004, 0.0], [-8.004, 8.004, 0.0], [1.375, 5.212, 38.064]], "species": ["P", "Er", "Er", "Er", "Er", "P", "P", "P", "Er", "In", "Er", "Er", "Er", "P", "P", "Er", "P", "In", "In", "Er", "In", "In", "Er", "P", "Er", "Er", "P", "P", "P", "P", "P", "Ga", "Ga", "Ga", "Ga", "Ga", "Ga", "P", "P", "P", "P", "P", "P", "In", "In", "In", "In", "In", "In", "P", "P", "P", "P", "P", "P", "Ga", "Ga", "Ga", "Ga", "Ga", "Ga", "P", "P", "P", "P", "P", "P", "In", "In", "In", "In", "In", "In", "P", "P", "P", "P", "P", "P", "Ga", "Ga", "Ga", "Ga", "Ga", "Ga", "P", "P", "P", "P", "P", "P", "In", "In", "In", "In", "In", "In", "P", "P", "P", "P", "P", "Er", "Ga", "Er", "P", "Ga", "Ga", "Ga", "Er", "P", "Ga", "P", "Er", "P", "Er", "Er", "Er", "Er", "Er", "P", "P", "P", "Ga", "P", "Er", "Er", "Er", "Er", "Er", "Er", "Er", "Er", "Er", "P", "Er", "Er", "Er", "Er", "Er", "Er", "Er", "Er", "Er", "Er", "Er", "Er", "Er", "Er", "Er"], "cartesian_positions_angstrom": [[-4.689, 11.226, -16.295], [-6.354, 10.603, -14.34], [2.455, 8.992, -14.504], [-0.641, 7.289, -14.346], [-3.067, 12.079, -14.27], [-2.749, 3.466, -14.212], [-1.992, 9.638, -13.909], [-5.5, 8.071, -13.77], [-3.92, 5.827, -13.649], [2.08, 5.872, -13.713], [-0.844, 4.107, -12.418], [-3.363, 14.938, -11.978], [-0.164, 10.454, -12.175], [-1.679, 12.737, -11.897], [-1.76, 6.821, -11.875], [-3.743, 9.013, -11.865], [2.295, 9.121, -11.773], [-5.094, 12.058, -11.724], [-6.919, 9.848, -11.289], [1.214, 6.869, -10.788], [-2.154, 5.497, -9.755], [-1.948, 2.641, -9.668], [-2.389, 12.138, -9.407], [-4.304, 14.446, -9.224], [-6.03, 8.042, -8.881], [-5.77, 11.98, -8.787], [-3.949, 9.71, -9.003], [-0.234, 10.107, -8.601], [0.106, 2.143, -8.274], [0.02, 5.995, -8.392], [-4.245, 5.903, -8.37], [-3.978, 3.938, -7.077], [-3.818, 8.006, -7.114], [-3.802, 12.029, -6.888], [-0.268, -0.001, -7.158], [-0.069, 4.09, -6.902], [-0.056, 8.091, -7.22], [-1.865, 11.988, -5.622], [-6.028, 8.004, -5.835], [-5.955, 12.018, -5.704], [1.876, 8.018, -5.758], [-2.046, 4.005, -5.688], [-1.946, 8.014, -5.742], [-2.001, 10.005, -4.164], [-6.003, 6.003, -4.164], [-6.003, 10.005, -4.164], [2.001, 6.003, -4.164], [-2.001, 2.001, -4.164], [-2.001, 6.003, -4.164], [0.0, 10.005, -2.616], [-4.002, 6.003, -2.616], [-4.002, 10.005, -2.616], [-4.002, 14.007, -2.616], [0.0, 2.001, -2.616], [0.0, 6.003, -2.616], [-4.002, 4.002, -1.308], [-4.002, 8.004, -1.308], [-4.002, 12.006, -1.308], [0.0, 0.0, -1.308], [0.0, 4.002, -1.308], [0.0, 8.004, -1.308], [-2.001, 12.006, 0.0], [-6.003, 8.004, 0.0], [-6.003, 12.006, 0.0], [2.001, 8.004, 0.0], [-2.001, 4.002, 0.0], [-2.001, 8.004, 0.0], [-2.001, 10.005, 1.549], [-6.003, 6.003, 1.549], [-6.003, 10.005, 1.549], [2.001, 6.003, 1.549], [-2.001, 2.001, 1.549], [-2.001, 6.003, 1.549], [0.0, 10.005, 3.098], [-4.002, 6.003, 3.098], [-4.002, 10.005, 3.098], [-4.002, 14.007, 3.098], [0.0, 2.001, 3.098], [0.0, 6.003, 3.098], [-4.002, 4.002, 4.406], [-4.002, 8.004, 4.406], [-4.002, 12.006, 4.406], [0.0, 0.0, 4.406], [0.0, 4.002, 4.406], [0.0, 8.004, 4.406], [-1.978, 12.091, 5.618], [-6.002, 7.978, 5.747], [-6.005, 11.943, 5.776], [1.991, 8.063, 5.74], [-2.003, 3.878, 5.691], [-2.021, 8.071, 5.777], [-1.938, 5.883, 7.126], [1.926, 6.05, 7.23], [-2.06, 10.256, 7.273], [-2.043, 13.972, 7.321], [-6.188, 9.882, 7.388], [1.952, 9.99, 7.459], [-3.909, 5.802, 8.802], [-4.106, 13.828, 8.909], [-0.098, 6.077, 8.948], [-0.13, 1.972, 9.095], [-0.072, 9.866, 9.064], [-2.281, 8.095, 9.384], [-3.165, 11.587, 9.373], [1.57, 4.077, 9.87], [-4.788, 9.673, 9.682], [3.576, 7.909, 10.4], [0.819, 7.937, 10.307], [-3.617, 3.91, 10.365], [-5.259, 6.954, 10.901], [-1.976, 12.227, 11.366], [-1.803, 2.563, 11.87], [-2.733, 7.74, 11.927], [-1.107, 5.36, 12.649], [2.034, 4.45, 12.47], [-0.706, 9.747, 12.262], [0.876, 1.608, 12.755], [-3.943, 10.418, 12.158], [1.893, 7.352, 12.829], [-3.162, 13.594, 13.884], [-3.145, 4.668, 14.348], [0.252, 6.398, 14.756], [3.679, 8.077, 14.627], [-2.555, 10.594, 14.574], [-4.969, 9.718, 14.678], [-3.764, 7.316, 14.383], [-1.956, 2.307, 14.863], [1.696, 4.026, 15.173], [-0.889, 8.628, 15.77], [-0.905, 12.331, 16.386], [-6.339, 8.102, 16.451], [-1.376, 5.275, 16.626], [-3.633, 10.403, 17.235], [2.102, 7.14, 16.688], [-3.983, 13.121, 16.582], [-6.764, 5.772, 18.978], [-0.621, 2.324, 18.034], [-3.27, 7.412, 18.448], [-5.976, 12.431, 18.665], [-0.001, 9.502, 18.676], [-3.478, 4.504, 19.969], [-5.638, 9.271, 19.883], [-0.437, 6.273, 19.968], [-2.537, 10.76, 20.636], [2.613, 7.585, 20.251], [-3.036, 7.572, 22.004], [2.683, 4.406, 21.944], [0.377, 9.463, 21.984], [-2.268, 13.975, 22.291], [-0.484, 2.934, 21.32]]}}, {"contact_face": "(10-10)", "contact_strains_percent": [2.3, -5.2], "area_angstrom2": 96.1, "formula": "Er48Ga24In24P56", "electron_barrier_eV": 0.69, "hole_barrier_eV": 1.04, "interface_energy_J_per_m2": -3.14, "rough_electron_barriers_at_the_semiconductors_upper_and_lower_faces_from_the_field_in_its_middle_eV": [1.03, 0.36], "depth_of_the_deepest_atom_whose_bonding_differs_from_the_bulks_angstrom": 4.0, "k_mesh": [6, 2, 1], "largest_force_eV_per_angstrom": 0.074, "relaxation_settled": true, "thickest_mixed_layer_angstrom": 6.1, "contact_atoms": 48, "contact_atoms_over_3.6_angstrom_from_the_semiconductors": 11, "structure_from_the_learned_potential": {"lattice_angstrom": [[4.002, 4.002, 0.0], [-12.006, 12.006, 0.0], [-4.991, 2.536, 39.571]], "species": ["Er", "Er", "Er", "P", "P", "P", "P", "P", "Er", "P", "Er", "Er", "Er", "Er", "Er", "Er", "In", "Er", "In", "In", "P", "Er", "In", "In", "Er", "Er", "In", "P", "P", "P", "P", "P", "P", "Ga", "Ga", "Ga", "Ga", "Ga", "Ga", "P", "P", "P", "P", "P", "P", "In", "In", "In", "In", "In", "In", "P", "P", "P", "P", "P", "P", "Ga", "Ga", "Ga", "Ga", "Ga", "Ga", "P", "P", "P", "P", "P", "P", "In", "In", "In", "In", "In", "In", "P", "P", "P", "P", "P", "P", "Ga", "Ga", "Ga", "Ga", "Ga", "Ga", "P", "P", "P", "P", "P", "P", "In", "In", "In", "In", "In", "In", "P", "P", "P", "P", "P", "Er", "Ga", "Ga", "Ga", "Ga", "Er", "Er", "P", "P", "Er", "P", "Er", "Ga", "P", "Er", "Er", "P", "Er", "Er", "P", "Er", "P", "Er", "Er", "Ga", "P", "Er", "Er", "Er", "Er", "Er", "Er", "Er", "Er", "Er", "Er", "Er", "Er", "Er", "Er", "Er", "Er", "Er", "Er", "Er", "Er", "Er", "Er"], "cartesian_positions_angstrom": [[-7.941, 8.505, -16.455], [-10.769, 11.281, -16.285], [-5.205, 5.958, -16.337], [0.196, 6.507, -14.083], [0.144, 2.386, -13.756], [-3.738, 10.515, -14.479], [-8.176, 10.435, -14.353], [-8.054, 14.172, -14.158], [2.166, 4.478, -13.242], [-3.811, 6.614, -14.063], [-1.79, 4.51, -13.732], [-1.829, 8.538, -13.494], [-5.949, 12.424, -13.317], [-5.948, 8.522, -13.417], [-9.931, 12.315, -13.003], [0.188, 2.676, -10.988], [-3.96, 10.353, -11.597], [-0.027, 6.616, -11.109], [-7.874, 10.35, -11.421], [-8.359, 14.578, -11.144], [-1.871, 4.435, -11.055], [-3.594, 6.493, -11.215], [-6.025, 12.493, -9.975], [-2.008, 8.903, -9.853], [-9.885, 11.993, -9.278], [-6.059, 8.318, -9.449], [2.031, 4.955, -9.602], [-7.942, 13.991, -8.418], [-4.047, 10.064, -8.497], [-7.983, 10.027, -8.428], [-4.041, 6.15, -8.509], [0.131, 1.875, -8.35], [-0.074, 6.008, -8.402], [-8.042, 8.028, -7.006], [-7.852, 11.994, -6.983], [-3.962, 4.042, -7.138], [-3.95, 8.059, -7.017], [-0.085, -0.076, -6.949], [-0.066, 4.024, -7.079], [-5.951, 12.002, -5.673], [-9.97, 11.99, -5.743], [-1.96, 8.014, -5.751], [-5.999, 8.024, -5.733], [1.934, 3.986, -5.711], [-2.026, 4.008, -5.734], [-6.003, 10.005, -4.164], [-10.005, 10.005, -4.164], [-2.001, 6.003, -4.164], [-6.003, 6.003, -4.164], [-10.005, 14.007, -4.164], [-2.001, 2.001, -4.164], [-4.002, 10.005, -2.616], [-8.004, 10.005, -2.616], [0.0, 6.003, -2.616], [-4.002, 6.003, -2.616], [-8.004, 14.007, -2.616], [0.0, 2.001, -2.616], [-8.004, 8.004, -1.308], [-8.004, 12.006, -1.308], [-4.002, 4.002, -1.308], [-4.002, 8.004, -1.308], [0.0, 0.0, -1.308], [0.0, 4.002, -1.308], [-6.003, 12.006, 0.0], [-10.005, 12.006, 0.0], [-2.001, 8.004, 0.0], [-6.003, 8.004, 0.0], [2.001, 4.002, 0.0], [-2.001, 4.002, 0.0], [-6.003, 10.005, 1.549], [-10.005, 10.005, 1.549], [-2.001, 6.003, 1.549], [-6.003, 6.003, 1.549], [-10.005, 14.007, 1.549], [-2.001, 2.001, 1.549], [-4.002, 10.005, 3.098], [-8.004, 10.005, 3.098], [0.0, 6.003, 3.098], [-4.002, 6.003, 3.098], [-8.004, 14.007, 3.098], [0.0, 2.001, 3.098], [-8.004, 8.004, 4.406], [-8.004, 12.006, 4.406], [-4.002, 4.002, 4.406], [-4.002, 8.004, 4.406], [0.0, 0.0, 4.406], [0.0, 4.002, 4.406], [-5.994, 11.893, 5.696], [-10.008, 12.006, 5.708], [-2.024, 7.958, 5.734], [-5.974, 7.965, 5.783], [1.989, 4.115, 5.699], [-1.978, 4.065, 5.72], [1.496, 6.174, 7.312], [1.779, 2.068, 7.139], [-9.896, 9.913, 7.131], [-5.948, 5.914, 7.335], [-5.864, 9.96, 7.373], [-1.759, 6.007, 7.418], [-7.994, 14.46, 8.491], [-7.984, 10.068, 8.746], [-3.925, 5.307, 8.879], [-3.922, 9.898, 9.102], [0.23, 2.231, 9.35], [2.107, 4.346, 9.724], [-1.165, 7.497, 9.814], [-10.708, 11.942, 9.839], [-7.778, 8.103, 9.993], [-8.221, 13.348, 10.511], [-4.172, 7.358, 10.611], [-1.712, 4.214, 10.899], [0.452, 6.105, 11.099], [-6.175, 12.499, 11.377], [-8.33, 10.618, 11.48], [3.338, 3.352, 12.029], [1.289, 1.406, 12.281], [-6.453, 8.505, 12.259], [-3.303, 5.655, 12.698], [-1.221, 7.557, 12.913], [-4.517, 10.577, 12.403], [-0.503, 3.159, 13.207], [1.613, 5.012, 13.399], [-7.249, 13.579, 13.754], [-9.307, 11.63, 13.886], [-4.988, 7.108, 14.386], [-3.036, 9.158, 14.236], [-2.189, 4.357, 14.933], [-7.666, 9.789, 15.099], [0.608, 2.996, 15.481], [-1.212, 1.388, 15.888], [-10.321, 12.281, 16.358], [-4.441, 10.594, 16.154], [-6.637, 12.71, 17.325], [2.789, 3.211, 17.624], [0.225, 5.9, 17.072], [-2.23, 8.358, 16.722], [-0.709, 2.828, 18.137], [-5.864, 8.012, 17.871], [-8.131, 10.262, 19.452], [1.221, 0.91, 20.057], [-2.208, 4.232, 20.844], [-3.288, 5.39, 18.006], [-4.565, 10.693, 20.146], [-7.389, 13.542, 20.408], [1.372, 4.687, 20.368], [-1.408, 7.446, 20.189], [-0.837, 10.858, 20.905], [-6.632, 9.041, 22.859], [-9.244, 11.462, 22.811], [-0.476, 2.571, 23.032], [-3.248, 5.196, 23.626], [-2.945, 8.847, 23.19]]}, "structure_relaxed_in_r2scan": {"lattice_angstrom": [[4.002, 4.002, 0.0], [-12.006, 12.006, 0.0], [-4.865, 2.664, 39.022]], "species": ["Er", "Er", "Er", "P", "P", "P", "P", "P", "Er", "P", "Er", "Er", "Er", "Er", "Er", "Er", "In", "Er", "In", "In", "P", "Er", "In", "In", "Er", "Er", "In", "P", "P", "P", "P", "P", "P", "Ga", "Ga", "Ga", "Ga", "Ga", "Ga", "P", "P", "P", "P", "P", "P", "In", "In", "In", "In", "In", "In", "P", "P", "P", "P", "P", "P", "Ga", "Ga", "Ga", "Ga", "Ga", "Ga", "P", "P", "P", "P", "P", "P", "In", "In", "In", "In", "In", "In", "P", "P", "P", "P", "P", "P", "Ga", "Ga", "Ga", "Ga", "Ga", "Ga", "P", "P", "P", "P", "P", "P", "In", "In", "In", "In", "In", "In", "P", "P", "P", "P", "P", "Er", "Ga", "Ga", "Ga", "Ga", "Er", "Er", "P", "P", "Er", "P", "Er", "Ga", "P", "Er", "Er", "P", "Er", "Er", "P", "Er", "P", "Er", "Er", "Ga", "P", "Er", "Er", "Er", "Er", "Er", "Er", "Er", "Er", "Er", "Er", "Er", "Er", "Er", "Er", "Er", "Er", "Er", "Er", "Er", "Er", "Er", "Er"], "cartesian_positions_angstrom": [[-7.914, 8.498, -16.066], [-11.38, 11.66, -16.257], [-4.989, 5.935, -16.561], [0.168, 6.518, -13.922], [0.105, 2.324, -13.673], [-3.905, 10.582, -14.085], [-7.981, 10.417, -14.07], [-8.038, 14.202, -14.039], [2.172, 4.434, -13.166], [-3.849, 6.646, -13.998], [-1.793, 4.527, -13.686], [-1.864, 8.617, -13.47], [-6.006, 12.484, -13.084], [-5.959, 8.487, -13.143], [-9.912, 12.288, -12.979], [0.15, 2.637, -10.955], [-4.178, 10.427, -11.356], [0.01, 6.6, -11.103], [-7.854, 10.4, -11.302], [-8.405, 14.511, -11.106], [-1.853, 4.423, -11.049], [-3.518, 6.439, -11.132], [-6.015, 12.604, -9.823], [-2.026, 9.012, -10.02], [-9.928, 11.994, -9.297], [-5.997, 8.33, -9.398], [1.991, 4.897, -9.628], [-7.977, 13.965, -8.39], [-3.993, 10.026, -8.414], [-7.959, 10.045, -8.411], [-4.04, 6.18, -8.478], [0.093, 1.841, -8.362], [-0.097, 6.046, -8.426], [-8.028, 8.027, -7.006], [-7.874, 11.988, -6.972], [-3.953, 4.062, -7.152], [-3.922, 8.052, -6.977], [-0.096, -0.077, -6.946], [-0.081, 4.038, -7.123], [-5.951, 12.005, -5.674], [-9.985, 11.988, -5.75], [-1.928, 8.012, -5.73], [-5.992, 8.024, -5.732], [1.91, 3.985, -5.721], [-2.018, 4.011, -5.738], [-6.003, 10.005, -4.164], [-10.005, 10.005, -4.164], [-2.001, 6.003, -4.164], [-6.003, 6.003, -4.164], [-10.005, 14.007, -4.164], [-2.001, 2.001, -4.164], [-4.002, 10.005, -2.616], [-8.004, 10.005, -2.616], [0.0, 6.003, -2.616], [-4.002, 6.003, -2.616], [-8.004, 14.007, -2.616], [0.0, 2.001, -2.616], [-8.004, 8.004, -1.308], [-8.004, 12.006, -1.308], [-4.002, 4.002, -1.308], [-4.002, 8.004, -1.308], [0.0, 0.0, -1.308], [0.0, 4.002, -1.308], [-6.003, 12.006, 0.0], [-10.005, 12.006, 0.0], [-2.001, 8.004, 0.0], [-6.003, 8.004, 0.0], [2.001, 4.002, 0.0], [-2.001, 4.002, 0.0], [-6.003, 10.005, 1.549], [-10.005, 10.005, 1.549], [-2.001, 6.003, 1.549], [-6.003, 6.003, 1.549], [-10.005, 14.007, 1.549], [-2.001, 2.001, 1.549], [-4.002, 10.005, 3.098], [-8.004, 10.005, 3.098], [0.0, 6.003, 3.098], [-4.002, 6.003, 3.098], [-8.004, 14.007, 3.098], [0.0, 2.001, 3.098], [-8.004, 8.004, 4.406], [-8.004, 12.006, 4.406], [-4.002, 4.002, 4.406], [-4.002, 8.004, 4.406], [0.0, 0.0, 4.406], [0.0, 4.002, 4.406], [-6.007, 11.934, 5.728], [-9.986, 11.99, 5.618], [-2.029, 7.951, 5.743], [-5.976, 7.949, 5.792], [1.992, 4.087, 5.697], [-1.975, 4.052, 5.751], [1.643, 6.138, 7.397], [2.126, 2.025, 7.142], [-9.939, 9.988, 7.166], [-5.924, 5.899, 7.385], [-5.875, 9.962, 7.362], [-1.796, 5.998, 7.472], [-7.83, 14.929, 8.678], [-7.988, 10.063, 8.74], [-3.922, 5.317, 8.995], [-3.966, 9.884, 9.128], [0.084, 2.504, 9.808], [2.118, 4.452, 9.888], [-1.211, 7.426, 9.771], [-10.319, 12.693, 9.369], [-7.861, 8.106, 9.973], [-8.2, 13.686, 10.588], [-4.186, 7.406, 10.691], [-1.766, 4.19, 11.077], [0.348, 6.12, 11.209], [-6.299, 12.641, 11.437], [-8.406, 10.722, 11.394], [3.16, 3.383, 12.256], [1.081, 1.45, 12.266], [-6.593, 8.597, 12.289], [-3.37, 5.668, 12.783], [-1.31, 7.586, 12.85], [-4.671, 10.677, 12.384], [-0.6, 3.147, 13.388], [1.436, 5.035, 13.522], [-7.298, 13.688, 13.836], [-9.352, 11.734, 13.811], [-5.095, 7.163, 14.332], [-3.101, 9.163, 14.039], [-2.362, 4.309, 15.058], [-7.671, 9.866, 14.964], [0.415, 3.023, 15.641], [-1.677, 1.607, 15.97], [-10.093, 12.203, 16.48], [-4.459, 10.66, 15.836], [-6.475, 12.693, 17.325], [2.732, 3.3, 17.386], [-0.064, 5.953, 17.394], [-2.396, 8.435, 16.62], [-0.681, 2.626, 18.232], [-6.079, 8.194, 17.627], [-8.173, 10.305, 19.546], [1.171, 0.785, 20.077], [-2.407, 4.375, 20.306], [-3.696, 5.707, 17.761], [-4.424, 10.482, 19.742], [-7.785, 13.782, 20.077], [1.433, 4.507, 20.342], [-1.808, 7.737, 19.903], [-1.004, 10.928, 20.663], [-6.443, 9.303, 22.604], [-8.948, 11.614, 22.73], [-0.662, 2.76, 22.738], [-3.189, 5.332, 23.188], [-2.885, 8.852, 22.895]]}}], "notes_on_the_results": {"notes": ["in cells 1 and 2 the two interfaces together are rich in the semiconductor's anions, as the search could choose among a face's endings and add atoms; a real contact with fewer to draw on could have another barrier", "a thin film of so reactive a metal may not keep the strain whose energy is taken out of the interface energy, and that strain energy is worth about 0.06 J/m², or 2% of the interface energy", "in cell 1 part of the thin contact has sheared or left its crystal's sites, and the interface energy includes what that gained", "at electron barriers under 0.15 eV the Fermi level is inside r²SCAN's own conduction band, whose electrons may hold the barrier up", "in all of its cells the two crystals have mixed, so the interface isn't abrupt: the barrier there is that of the mixed layer found, and not of the contact's own crystal and face, and the interface energy includes the heat of that reaction, as far as this thin cell and short search let it go", "the search could add or remove atoms at the chemical potentials given, as if from a reservoir, and the interface energy includes what that gained; had the two crystals been their only source, with pure elements left over or the alloy's proportions shifted, the same cells would give −3.03 J/m², or less if those elements reacted in turn", "in cell 2 the thin contact has sheared, changed its structure or lost its order, as most atoms in its middle have left its crystal's sites, and the interface energy includes what that gained", "the learned potential has this contact's own cell up to 4% from r²SCAN's, so its choice of cells is less sure", "along (001) this ordered alloy is a stack of pure planes, and the search tried only three of each face's four endings, so which parent compound's layer meets the contact, and a surplus of up to a plane, may come from that limit or from only a slight preference", "the builds before hold a lanthanide's 4f shell in the core by pslibrary's PAW files with an added f projector; that projector was set by agreement with VASP, so a repeat in VASP isn't wholly independent"]}, "run_times": ["structure search with the learned potential PET-MAD, 3 runs (96 to 152 atoms): 535 to 837 s each on 16 vCPUs (AMD EPYC).", "r²SCAN relaxation in our DFT code, 2 runs (150 to 152 atoms): 607 to 968 s each on 16 vCPUs (Intel Xeon).", "r²SCAN single point in our DFT code (150 atoms): 1,063 s on 60 vCPUs (AMD EPYC).", "r²SCAN single point in our DFT code (152 atoms): 590 s on 16 vCPUs (Intel Xeon).", "r²SCAN relaxation of the bulk contact, strained and unstrained, in our DFT code, 2 runs (2 atoms): 19 to 30 s each on 4 vCPUs (AMD EPYC)."]}